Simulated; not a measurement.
{"step": "CH3CHCH* → CH3CCH* + H*", "face": "Rh(211)", "about": "Part of a network of reactions for the thermal atomic layer deposition of Rh on itself. The slab was cut from the crystal at rev-vdW-DF2's lattice (a = 3.811 Å), and is 8.4 Å thick, with its lowest 50% of atoms held. It has (111) terraces three atoms wide, between (100) steps. In rev-vdW-DF2's tests of this slab with Cl, CO and an adatom, a finer k-mesh than the energies' moved an energy of adsorption by up to 0.02 eV (1.3%), a wider cell (where the site was the same) by 0.006 eV (0.4%), and more held layers by 0.03 eV (1.7%), where the percentages are of those energies' mean size. The clean slab has no moment in rev-vdW-DF2, but r²SCAN+rVV10 has a magnetic state that is 2 meV an atom lower, which isn't used.", "method": "Plane-wave PAW DFT in our DFT code. rev-vdW-DF2 made the structures and vibrations, from starts that learned potentials proposed, and r²SCAN+rVV10, optB88-vdW and RPBE are single points on those structures. optB88-vdW is close kin to rev-vdW-DF2, so their agreement shows little, and RPBE has no dispersion, so it binds large fragments too weakly. A star marks what is adsorbed. Each fragment is alone in its cell on a clean face, where a film that grows is crowded and rough. Energies are electronic, with no zero-point energy unless they say so. The slab is Rh72, with its lowest 36 atoms held, in a cell of 1.07 nm² by 25 Å, with a dipole correction. Its k-mesh is 2×2 shifted for structures and 3×3 for energies, which are extrapolated from a Gaussian smearing of 0.2 eV. Each energy had a search for lower electronic states. rev-vdW-DF2's also tested for a magnet, and the other methods have spin only where it found one. Wavenumbers are with the slab held still, so by the reduced mass the stretch of a bond to one of its atoms is too low, by up to about half where that atom is much the lighter. Reactants and products are each at their lowest found, and apart, from runs that aren't among those timed here. Atoms count as bonded within 1.22 times the sum of their covalent radii plus 0.1 Å, and hollows of different stacking aren't told apart.", "search": "The learned potential PET-MAD began 18 scans and 40 guesses with the bonds half made, and refined the lowest, which it also tried at 24 other places. Another learned potential climbed from 32 copies of the lowest tops. DFT tried 3 of the lowest paths, and a lower one may exist. Moves between sites and conformers are taken to be faster than the step. One calculator jumped between all these structures, which is the likely cause of any warning on its trajectory's energy.", "known_errors": ["Against 15 barriers of small molecules on Ru, Rh, Ir and NiAl, derived from measurements (three are those of functionals that match molecular beams, one of them RPBE), the mean absolute error was 0.41 eV (46% of the mean size) in rev-vdW-DF2, 0.50 (55%) in r²SCAN+rVV10, 0.35 (39%) in optB88-vdW and 0.16 (18%) in RPBE. On average rev-vdW-DF2 put the 7 from the gas 0.56 eV (77%) too low, the 5 splittings on the surface 0.29 eV (31%) too low and the 3 recombinations 0.28 eV (22%) too high. In rev-vdW-DF2, 29 differences between them of over 0.2 eV (0.87 on average) were 58% off, and 86% had the right sign. So rev-vdW-DF2 missed our pass mark (0.2 eV and 25%, with differences under 50% off and 85% right in sign). RPBE met it. Trends between faces are barely tested. No measured case had a halogen, a precursor or a large ligand, or was on Mo or a silicide.", "A random 162 steps were searched again on PET-MAD alone, about three times as hard and from another seed. In rev-vdW-DF2 its top was over 0.1 eV lower (about 14% of a typical barrier) in 24, and that much higher in 11. Only 10 of the lower ones were converged saddles that lead to the products, and those were at most 0.5 eV lower.", "As a test of the program alone, VASP made r²SCAN+rVV10 single points on the same structures for 1099 steps of smaller fragments without spin. Its barriers differed from our DFT code's by a mean 0.004 eV (0.6% of their mean size), and by at most 0.03."], "outcome": "The top is a saddle that was converged on DFT's forces, with a negative curvature along its mode. DFT relaxations from its two sides gave the structures before and after it. Those could stop at 0.05 eV/Å, so either may be a shelf and no true minimum.", "top_above_the_reactants_eV": {"rev-vdW-DF2": 0.36, "r²SCAN+rVV10": 0.26, "optB88-vdW": 0.5, "RPBE": 0.68, "range": "0.42 eV, 93% of their mean size (0.24 eV without RPBE)"}, "reaction_energy_eV": {"rev-vdW-DF2": -0.52, "r²SCAN+rVV10": -0.69, "optB88-vdW": -0.39, "RPBE": -0.03, "range": "0.66 eV, 162% of their mean size (0.30 eV without RPBE)", "signs": "too near zero to tell"}, "rates": {"about": "By transition-state theory, at kT/h over the highest in free energy of the top and the two sides, with no tunnelling, diffusion or count of equivalent paths. Where two fragments meet, a constant is per site, and is to be multiplied by both coverages. The adsorbate's atoms vibrate harmonically on a rigid slab, with imaginary modes and those under 50 cm⁻¹ raised to that, which understates the entropy of what is loosely bound.", "°C": [200, 300, 400], "forward": {"rev-vdW-DF2_zero_point_change_to_the_top_eV": -0.17, "rev-vdW-DF2_prefactor_over_the_top_at_300_°C_per_s": "3.0e+12", "log10_rate_constant_per_s": {"rev-vdW-DF2": [10.4, 10.8, 11.1], "r²SCAN+rVV10": [11.4, 11.6, 11.8], "optB88-vdW": [8.9, 9.6, 10.0], "RPBE": [6.9, 7.9, 8.7], "range": [4.5, 3.7, 3.1], "range_without_RPBE": [2.5, 2.0, 1.8]}}, "backward": {"rev-vdW-DF2_zero_point_change_to_the_top_eV": -0.02, "rev-vdW-DF2_prefactor_over_the_top_at_300_°C_per_s": "1.0e+13", "log10_rate_constant_per_s": {"rev-vdW-DF2": [3.8, 5.4, 6.6], "r²SCAN+rVV10": [3.0, 4.7, 6.0], "optB88-vdW": [3.6, 5.3, 6.5], "RPBE": [5.5, 6.9, 7.8], "range": [2.5, 2.2, 1.8], "range_without_RPBE": [0.8, 0.7, 0.6]}}}, "in_rev-vdW-DF2": {"apart": {"CH3CHCH*": "C to 2 Rh; C to 1 Rh", "CH3CCH*": "C to 2 Rh (×2)", "H*": "H to 2 Rh"}, "along_the_path": {"before": {"eV_against_the_top_on_the_structures_mesh": -0.13, "parting_C3–H4_Å": 1.15, "bonded": "C to 2 Rh (×2); H to 1 Rh"}, "top": {"eV_against_the_top_on_the_structures_mesh": 0.0, "parting_C3–H4_Å": 1.47, "bonded": "C to 2 Rh (×2); H to 2 Rh"}, "after": {"eV_against_the_top_on_the_structures_mesh": -0.58, "parting_C3–H4_Å": 2.75, "bonded": "C to 2 Rh (×2); H to 2 Rh"}}, "at_the_top": {"bonds_to_the_slab_Å": {"C1–Rh(s)": [2.01, 2.11], "C3–Rh(s)": [2.08, 2.23], "H4–Rh(s)": [1.75, 1.96]}, "own_bonds_Å": {"C1–H2": 1.1, "C1–C3": 1.42, "C3–C5": 1.51, "C5–H6": 1.1, "C5–H7": 1.1, "C5–H8": 1.1}, "bader_charge_e": -0.26, "bader_charges_e": {"C1": -0.21, "H2": 0.05, "C3": -0.21, "H4": 0.0, "C5": 0.03, "H6": 0.03, "H7": 0.03, "H8": 0.02}, "work_function_eV": {"clean": 5.15, "with_it": 4.65}, "d_band_centre_of_the_bonded_atoms_when_clean_eV": -1.73, "largest_move_of_a_slab_atom_Å": 0.15, "wavenumbers_cm-1": "687i 98 127 169 259 283 399 485 614 720 777 917 973 994 1109 1254 1341 1351 1409 1424 2926 2978 2990 3006", "structure_Å": "C1 0.00 0.00 0.73; H2 -0.23 0.80 1.45; C3 0.40 -1.27 1.22; H4 1.62 -1.55 0.45; C5 0.58 -1.53 2.70; H6 1.57 -1.19 3.03; H7 -0.19 -0.99 3.27; H8 0.49 -2.60 2.94; Rh(s) 0.01 0.47 -1.23; Rh(s) -1.50 -1.32 0.07; Rh(s) 0.68 -2.98 0.07; Rh(s) 2.11 -1.24 -1.41"}}, "run_times": ["a search for a fragment's poses with the learned potential PET-MAD (80 atoms): 438 s on 16 vCPUs (AMD EPYC).", "a search for a step's saddles with the learned potential PET-MAD (80 atoms): 628 s on 16 vCPUs (AMD EPYC).", "rev-vdW-DF2 search for a saddle and its ends in our DFT code, with the learned potential PET-MAD choosing the steps (80 atoms): 1,153 s on 16 vCPUs (Intel Xeon).", "rev-vdW-DF2 relaxation of a slab in our DFT code (72 atoms): 34 s on 16 vCPUs (AMD EPYC).", "rev-vdW-DF2 single point on a slab in our DFT code, with a search for lower electronic states, 3 runs (72 to 80 atoms): 25 to 958 s each on 16 vCPUs (AMD EPYC, Intel Xeon).", "r²SCAN+rVV10 single point on a slab in our DFT code, with a search for lower electronic states, 2 runs (72 to 80 atoms): 122 to 254 s each on 16 vCPUs (AMD EPYC, Intel Xeon).", "optB88-vdW single point on a slab in our DFT code, with a search for lower electronic states, 2 runs (72 to 80 atoms): 38 to 74 s each on 16 vCPUs (AMD EPYC).", "RPBE single point on a slab in our DFT code, with a search for lower electronic states, 2 runs (72 to 80 atoms): 29 to 91 s each on 16 vCPUs (AMD EPYC, Intel Xeon).", "searches for saddles and their ends with a learned potential, and not DFT (80 atoms): 30 s on one shared H100.", "rev-vdW-DF2 force constants of an adsorbate by finite differences in our DFT code, 2 runs (80 atoms): 662 to 1,230 s each on 16 vCPUs (Intel Xeon)."]}